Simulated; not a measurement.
{"formula": "Tl2CrZr2S6", "space_group": "C2/m", "property": "magnetic ground state among collinear orders", "method": {"name": "r²SCAN", "program": "dft", "known_error": "On insulators without a U in our tests, it told rightly whether a magnet has a net moment or is an antiferromagnet in 124 of 135, missed measured ordered moments by 0.4 μB on average, and gave an order to 9 of 22 that really have none. Its competing phases and elements may have used any of our builds. Put on one zero, their energies agreed within 0.13 meV per atom in nine of ten, but about one magnetic run in fifty ended in another state."}, "notes": ["The moments are spins alone, and a site's is that within a sphere whose radius is about 0.4 of its atom's shortest bond.", "The values with spin–orbit coupling rest on a further run, with no atom moved and the spins started along c. All the others leave it out."], "caution": "Some of these results are doubtful; see the notes after them.", "values": {"magnetic_order": "antiferromagnetic", "kind_of_order_is_decided_in_this_method": true, "net_moment_μB_per_formula_unit": 0.0, "site_moments_μB": {"Cr": [3.27, -3.27], "Zr": [0.03, -0.03]}, "with_spin_orbit": {"sizes_of_spin_moments_μB": {"Cr": 3.27}}, "without_it_on_the_same_k_points": {"sizes_of_spin_moments_μB": {"Cr": 3.27}}, "list_of_orders": [{"order": "the ground state's order (spins opposed in 2/3 of the Cr–Cr pairs at 6.39 Å and none at 7.89 Å)", "energy_meV_per_magnetic_atom": -4.8}, {"order": "spins opposed in 2/3 of the Cr–Cr pairs at 6.39 Å and all at 7.89 Å", "energy_meV_per_magnetic_atom": -3.9}, {"order": "parallel spins", "energy_meV_per_magnetic_atom": 0}, {"order": "spins opposed in none of the Cr–Cr pairs at 6.39 Å and all at 7.89 Å", "energy_meV_per_magnetic_atom": 3.2}]}, "structure": {"cell": {"a": 6.383, "b": 11.101, "c": 7.892, "beta": 105.37}, "sites": [["Tl", "4g", 0, 0.1657, 0], ["Cr", "2c", 0, 0, 0.5], ["Zr", "4h", 0, 0.3297, 0.5], ["S", "4i", 0.2624, 0, 0.32], ["S", "8j", 0.234, 0.1659, 0.6916]], "relaxed_in": "r²SCAN", "starting_structure": "a calculated one from the Alexandria database"}, "ground_state": {"method": "r²SCAN", "program": "dft", "energy_above_hull_meV_per_atom": 26}, "notes_on_the_results": {"notes": ["By their coarse meshes of k-points, the list's energies can be several meV off.", "Spins are parallel out to 6.38 Å, and opposed in all of the Cr–Cr pairs at 6.40 Å and in none at 7.89 Å. The spins form alternating (010) layers, 5.6 Å apart. With its spins parallel, the net moment is 3.95 μB per formula unit, which counts the spin outside the spheres too.", "This is the lowest state found from six collinear starts. The list's distances and energies, per Cr, are from rougher runs with fewer k-points, on the structure relaxed from parallel spins. With the two compared states relaxed and with the full k-points, this state lies 4.4 meV per Cr below parallel spins. The list leaves out further states, from +0.5 up.", "Calculated moments can open a gap as narrow as this crystal's in one that is really a metal, as r²SCAN's do in TaSe₂, though a real gap may also be wider."]}}